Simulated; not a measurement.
{"formula": "BiAl2SbO8", "space_group": "Cmmm", "property": "Bader charges", "method": {"name": "r²SCAN, with Bader's analysis of the density", "program": "our DFT code", "known_error": "In our tests on over 100 crystals, our DFT code's and VASP's mean charges of an element differed by 0.01 e in the median, and by about 0.3 e at most, in perchlorates, where our DFT code's match a calculation with all the electrons."}, "notes": ["Sites are numbered by element in the order of the structure's list, and are given only where an element's atoms differ by 0.05 e or more.", "A Bader charge is not an oxidation state: in a salt it's usually smaller, and in an alloy it also counts how the atoms share the space.", "Our own script averages the atoms' charges, and gives any maximum of the density on a bond between two like atoms of a non-metal or metalloid to those atoms.", "The values leave out spin–orbit coupling.", "The remaining notes are on the crystal's structure and ground state.", "The gap in r²SCAN is typically 20 to 30% too narrow, by our tests."], "values": {"mean_charges_e": {"Bi": 2.68, "Al": 2.6, "Sb": 3.12, "O": -1.37}, "charges_of_unlike_sites_e": {"O1": -1.37, "O2": -1.48, "O3": -1.32}, "mean_basin_volumes_Å3": {"Bi": 12.0, "Al": 3.4, "Sb": 8.7, "O": 12.6}}, "structure": {"cell": {"a": 6.374, "b": 6.487, "c": 6.188}, "sites": [["Bi", "2a", 0, 0, 0], ["Al", "4l", 0, 0.5, 0.2579], ["Sb", "2d", 0, 0, 0.5], ["O", "4g", 0.321, 0, 0], ["O", "4h", 0.309, 0, 0.5], ["O", "8n", 0, 0.2065, 0.2625]], "relaxed_in": "r²SCAN", "starting_structure": "a calculated one from the Alexandria database"}, "ground_state": {"method": "r²SCAN", "program": "our DFT code", "energy_above_hull_meV_per_atom": 69, "magnetic_order": "none"}, "run_times": {"this_property": ["Our DFT code, r²SCAN single point with Bader charges (12 atoms, 300 k-points): 18 s on 4 vCPUs (AMD EPYC)."]}}